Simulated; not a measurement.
{"formula": "Cs2TaBr5Cl", "space_group": "I4mm", "property": "relaxed structure and formation energy", "method": {"name": "r²SCAN+rVV10", "program": "dft"}, "notes": ["A learned potential took the relaxation's first steps, and DFT finished it. No distortion of lower symmetry was looked for, except any that an order of spins or orbitals brings, so the crystal may be unstable against one.", "The values with spin–orbit coupling rest on a further run, with no atom moved and the spins started along c. All the others leave it out.", "The hull is built from a list of measured and predicted phases of these elements, in the same method. Most of those were relaxed by a learned potential and then loosely by DFT, which in a few left the potential's cell as it was.", "In our tests the cohesive energies of 22 transition metals missed by 0.4 eV per atom on average, and a compound carries its elements' errors in proportion.", "A label such as Br1 counts that element's sites, in the structure's order.", "The formation energy is relative to bcc Cs, bcc Ta, solid Br₂ and Cl₂ molecules.", "Our list of phases has no other structure of this formula, so none was compared.", "Its gap is called direct or indirect in the zone of the magnetic cell, which is twice as large as the crystal's primitive cell and folds its bands.", "Without a U, the gap in r²SCAN+rVV10 of a compound with moments on an open d shell can be several times too narrow.", "The magnetic orders were compared without spin–orbit coupling, which is strong on Ta, and can change which is lowest.", "r²SCAN+rVV10 can choose the wrong magnetic order, or give one to a crystal that really has none."], "structure": {"cell": {"a": 7.675, "c": 10.23}, "sites": [["Cs", "4b", 0, 0.5, 0], ["Ta", "2a", 0, 0, 0.2481], ["Br", "2a", 0, 0, 0.4966], ["Br", "8c", 0.2392, 0.2392, 0.25], ["Cl", "2a", 0, 0, 0.0167]], "relaxed_in": "r²SCAN+rVV10", "before_relaxation": {"source": "a calculated one from the Alexandria database", "space_group": "I4mm", "cell": {"a": 7.864, "c": 10.912}, "sites": [["Cs", "4b", 0, 0.5, 0], ["Ta", "2a", 0, 0, 0.2489], ["Br", "2a", 0, 0, 0.4857], ["Br", "8c", 0.2337, 0.2337, 0.2499], ["Cl", "2a", 0, 0, 0.0288]]}}, "values": {"formation_energy_eV_per_atom": -1.649, "energy_above_hull_meV_per_atom": 0, "cohesive_energy_eV_per_atom": 3.72, "band_gap_eV": 0.43, "gap_is_direct": true, "least_direct_gap_eV": 0.43, "density_g_per_cm3": 4.86, "volume_Å3_per_atom": 33.48, "magnetic_order": "antiferromagnetic", "kind_of_order_is_decided_in_this_method": true, "net_moment_μB_per_formula_unit": 0.0, "formation_energy_with_spin_orbit_eV_per_atom": -1.647, "band_gap_with_spin_orbit_eV": 0.4, "dimensions_of_bonding": 3, "is_polar": true, "nearest_neighbours_Å": {"Ta–Cl": 2.37, "Ta–Br": 2.54, "Cs–Br": 3.73}, "neighbours": {"Cs": "10 Br (8 at 3.73 and 2 at 3.84 Å) and 2 Cl at 3.84 Å [CsBr₁₀Cl₂ cuboctahedron]", "Ta": "1 Cl at 2.37 Å and 5 Br (1 at 2.54 and 4 at 2.60 Å) [TaClBr₅ octahedron]", "Br1": "1 Ta at 2.54 Å and 4 Cs at 3.84 Å", "Br2": "1 Ta at 2.60 Å and 4 Cs at 3.73 Å", "Cl": "1 Ta at 2.37 Å and 4 Cs at 3.84 Å"}, "lowest_mixture_of_other_formulas": [{"formula": "Cs2TaBr6", "space_group": "Fm-3m", "share_of_atoms": 0.833, "formation_energy_eV_per_atom": -1.569, "structure_is_by_analogy": true}, {"formula": "Cs2TaCl6", "space_group": "I4/mmm", "share_of_atoms": 0.167, "formation_energy_eV_per_atom": -2.044, "structure_is_from": "the Materials Project"}], "energy_above_that_mixture_meV_per_atom": -1}, "notes_on_the_results": {"notes": ["The relaxed crystal is itself among the listed phases, one from Alexandria."], "on_the_method": {"known_error": "On compounds with a large volume per atom in our tests, it missed measured formation enthalpies by 0.06 eV per atom and volumes by 1.7% on average. Its competing phases and elements may have used any of our builds. Put on one zero, their energies agreed within 0.13 meV per atom in nine of ten, but about one magnetic run in fifty ended in another state."}}, "run_times": {"relaxation_and_ground_state": ["The learned potential PET-MAD, first guess at the structure, which DFT may not use (9 atoms): 13 s on 4 vCPUs (AMD EPYC).", "r²SCAN+rVV10 single point, 7 runs: from 11 s (9 atoms, 75 k-points, light settings) to 30 s (9 atoms, 128 k-points, spin-polarised) on 4 vCPUs (Intel Xeon), summing to 2.5 min.", "r²SCAN+rVV10 single point, 2 runs (18 atoms, spin-polarised): 7 s (32 k-points, light settings) and 14 s (64 k-points) on 16 vCPUs (AMD EPYC).", "r²SCAN+rVV10 relaxation (9 atoms, 75 k-points, spin-polarised, 6 steps): 8 s on 16 vCPUs (AMD EPYC).", "r²SCAN+rVV10 single point with band energies, 3 runs (18 atoms, spin-polarised): from 19 s (32 k-points, bands at 10 k-points) to 23 s (64 k-points, bands at 13 k-points) on 16 vCPUs, summing to 63 s.", "r²SCAN+rVV10+SOC single point with band energies (18 atoms, 32 k-points, bands at 10 k-points): 42 s on 16 vCPUs (Intel Xeon).", "Together these used 47 vCPU-minutes."]}}